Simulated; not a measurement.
{"formula": "CaW2O6", "space_group": "Pmn2_1", "property": "surface energy and work function", "of": {"face": "(1 0 0)", "termination": "half a plane of CaO2, with 2 O at 1.78 Å beneath it as cut"}, "method": {"name": "r²SCAN on a slab", "program": "dft", "known_error": "In our r²SCAN tests, work functions were 0.2 eV too low on average and up to 0.7 (37 faces of 16 crystals), and five elements' mean surface energies within 21% of measurement; compounds' are untested."}, "notes": ["The surface stress is rough: in our test on one face of a metal, it went from 0.8 to 1.9 N/m with the mesh and the thickness.", "The cut leaves half of one plane on each side, and a face that ends in a whole plane can have very different values.", "The cut breaks 13.6 Ca–O (2.48 to 2.88 Å) and 6.8 W–O (1.93 to 1.94 Å) bonds per nm², for the two new faces together.", "The slab's atoms weren't shaken in DFT, so any distortion that orders the orbitals at the face may have been missed. In our tests with a U on six faces whose ions have a choice of orbitals, shaking lowered two surface energies, by 12 and 23%.", "The slab is bare and stoichiometric. A learned potential (PET-OMat) chose its cut and starting positions, from which r²SCAN relaxed it. A reconstruction may have been missed, and no other thickness was tried.", "The values leave out spin–orbit coupling."], "caution": "Some of these results are doubtful; see the notes after them.", "values": {"surface_energy_J_per_m2": 1.3, "work_function_eV": 2.97, "tensile_surface_stress_averaged_over_directions_N_per_m": 0.3, "outer_atoms_move_out_from_slab_middle_A": {"O": -0.01, "Ca": -0.17}}, "structure": {"cell": {"a": 7.701, "b": 5.431, "c": 5.408}, "sites": [["Ca", "2a", 0, 0.2257, 0], ["W", "4b", 0.2499, 0.7481, 0.0007], ["O", "2a", 0, 0.256, 0.4584], ["O", "2a", 0, 0.7554, 0.0351], ["O", "4b", 0.2277, 0.4659, 0.7851], ["O", "4b", 0.2335, 0.9708, 0.7212]], "relaxed_in": "r²SCAN", "starting_structure": "a calculated one from the Materials Project", "slab": {"atoms": 72, "thickness_A": 15.4, "surface_cell": {"a": 5.41, "b": 10.86, "gamma": 90.0}}}, "ground_state": {"method": "r²SCAN", "program": "dft", "energy_above_hull_meV_per_atom": 70, "magnetic_order": "none"}, "notes_on_the_results": {"notes": ["In r²SCAN+U (U = 3 eV on W) the crystal has a gap of 0.41 eV. Here it's relaxed and cut without the U, which our slabs keep only for closed shells, or for magnets with a clear gap. The slab's d or f electrons may still have settled in other orbitals than the crystal's, which isn't checked directly.", "Another cut of this face gives 1.28 J/m², as the mean of its two sides.", "The remaining notes are on the crystal's structure and ground state.", "The crystal's relaxation began in space group P1 with 18 atoms in the primitive cell, and ended within 0.03 Å of the higher symmetry of space group Pmn2_1."]}, "run_times": {"this_property": ["The learned potential PET-OMat, first guess at the structure, which DFT may not use (18 atoms): 9 s on 4 vCPUs (AMD EPYC).", "The learned potential PET-OMat, screening and relaxations of candidate slabs, 3 runs (at most 112 atoms): from 2.3 min (1 face) to 9.4 min (12 faces) on 16 vCPUs (AMD EPYC), summing to 16 min.", "r²SCAN relaxation in a fixed cell, 4 runs (cell with vacuum): from 48 s (36 atoms, 35 k-points, 7 steps) to 7.2 min (72 atoms, 21 k-points, 8 steps) on 16 vCPUs, summing to 12 min.", "r²SCAN single point, 8 runs: from 40 s (18 atoms, 900 k-points) to 4.7 min (72 atoms, 50 k-points, cell with vacuum) on 16 vCPUs (Intel Xeon), summing to 16 min.", "Together these used 12 vCPU-hours.", "These runs were for 4 cuts of its faces together."]}}